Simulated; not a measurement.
{"material": "amorphous Si₀.₈Zn₀.₂O₁.₈ on monolayer WSe₂", "family": "amorphous insulators on monolayer channels", "design": {"channel": "WSe2", "host": "Si", "guest": "Zn", "share": 0.2, "nitrogen": 0}, "what": "one periodic stack of amorphous Si₀.₈Zn₀.₂O₁.₈ and monolayer WSe₂, with two interfaces", "formula": "W12Zn10H8O94Se24Si40", "method": "A stack is periodic, with one perfect trigonal prismatic sheet of 12 formula units between the two faces of a film of the insulator. The film was melted and quenched alone by the learned potential PET-MAD, with every mass set to 25 u, and four hydrogens on each face, which extra anions balance (two H₂O in an oxide). Restraints kept it within 21 Å, the anions apart, and each hydrogen on an anion near its face. That potential, with D3's dispersion, laid the sheet on the film and set the stack's height. Then r²SCAN+rVV10 relaxed its atoms for up to about eight steps at Γ, and r²SCAN at one other k-point lined up the sheet and the film's middle by the potentials at their atoms. The insulator's edges are medians over 6 cells of the glass alone, which PET-MAD quenched and r²SCAN relaxed. They are from PBE0 with 1/ε∞ of exact exchange, in one snapshot of PET-MAD's zero-point and 300 K vibrations. The sheet is cut from the 2H crystal, as r²SCAN+rVV10 relaxes that. Its edges are the free sheet's in HSE06, each moved as spin–orbit coupling moves r²SCAN's. The code is our DFT code, but for the crystal, the spin–orbit shifts and the glass's ε∞, which are VASP's.", "check_against_measurements": {"summary": "This method failed its check, against 20 barriers for holes by photoemission on MoS₂ and WS₂ of one or more layers. A change of insulator was 1.31 eV off (root mean square), where 0.5 was allowed and predicting no change gives 1.28. The values were 1.0 eV off, and the worst, one each of TiO₂ and ZnO, 2.5 eV. Three changes of channel on silica were 0.95 eV off, against 0.57. Six conduction edges by internal photoemission were from 0.4 eV too low to 1.4 eV too high. These figures are from before hydrogen was tethered to the anions in the melt. The channel's gap, which the barrier for electrons subtracts, is unchecked, as are the density, the permittivity and the bonds.", "properties": {}}, "caveats": ["The barriers rest on the dipoles of the film's faces, which the potential and the assumed amount of hydrogen set, and the standard errors leave that out. The potential feels no long-range field, and nothing keeps a film unpolarised. So a stack's barriers are for the film's middle, between faces whose own can differ by 2 eV. An insulator that is grown on a sheet may meet it quite differently, and its screening of the sheet's gap isn't included.", "A stack has a gap if r²SCAN gives it over 0.3 eV at its one k-point. The others are averaged in, and the mean is unsound if they are the majority.", "By our own rule, a cell is partly crystallised if its cations' strongest Bragg peak is over half a perfect crystal's. Glassy ones have 0.15 to 0.4 of it, and some lie between.", "The hybrid's gaps of these glasses can miss those of real films by about 2 eV either way. Silica's is 9.9 eV against a measured 8.9 (Afanas'ev and Stesmans, 2000).", "The quick quench leaves defects in some films, such as molecules of water, or silicon with under four anions."], "against_photoemission": "This very pair wasn't compared. In the check's SiO₂ on multilayer WSe₂, the insulator's conduction edge over the channel's valence edge is 0.41 eV below one group's measured value. This design may miss by another amount.", "this_stack": {"electron_barrier_ev": 1.984, "hole_barrier_ev": 4.535, "r2scan_gap_at_one_k_point_ev": 2.263}, "mean_of_all_stacks": {"electron_barrier_ev": 1.628, "hole_barrier_ev": 4.891, "percent_with_a_gap": 100.0}, "partly_crystallised": false, "strongest_bragg_peak_of_the_cations": 0.184, "closest_pair_across_without_hydrogen": {"atoms": "Se–O", "angstrom": 3.0}, "hydrogens_on_no_anion": 0, "oxygens_with_two_or_more_hydrogens": 0, "silicons_with_under_four_anions": 0, "quench_ps": 14.7, "structure_from_learned_potential": {"lattice_angstrom": [[11.424, 0.0, 0.0], [-5.712, 9.894, 0.0], [0.0, 0.0, 28.386]], "sites_fractional": [["W", 0.1449, 0.6456, 0.0537], ["Se", 0.8117, 0.3106, 0.9959], ["Se", 0.812, 0.3117, 0.1125], ["W", 0.3125, 0.9796, 0.0537], ["Se", 0.9787, 0.645, 0.9952], ["Se", 0.9789, 0.6449, 0.1127], ["W", 0.1458, 0.1466, 0.0542], ["Se", 0.8126, 0.8122, 0.9953], ["Se", 0.8119, 0.8115, 0.1128], ["W", 0.3131, 0.4787, 0.0537], ["Se", 0.9784, 0.1449, 0.9954], ["Se", 0.9789, 0.1458, 0.1127], ["W", 0.4782, 0.8112, 0.0544], ["Se", 0.1459, 0.4788, 0.9953], ["Se", 0.1461, 0.4791, 0.1121], ["W", 0.4787, 0.3115, 0.0535], ["Se", 0.1439, 0.9785, 0.9967], ["Se", 0.1456, 0.979, 0.1125], ["W", 0.6464, 0.6451, 0.0538], ["Se", 0.3121, 0.3121, 0.995], ["Se", 0.3134, 0.3126, 0.1124], ["W", 0.8122, 0.9782, 0.0544], ["Se", 0.4797, 0.6458, 0.9955], ["Se", 0.4798, 0.6447, 0.1123], ["W", 0.6448, 0.1442, 0.0543], ["Se", 0.3123, 0.8117, 0.9954], ["Se", 0.3112, 0.8139, 0.1115], ["W", 0.8126, 0.4787, 0.0539], ["Se", 0.4795, 0.1449, 0.9951], ["Se", 0.4787, 0.1456, 0.1127], ["W", 0.9776, 0.8106, 0.0542], ["Se", 0.6463, 0.4789, 0.995], ["Se", 0.6453, 0.4773, 0.1118], ["W", 0.9791, 0.3118, 0.054], ["Se", 0.6441, 0.976, 0.9965], ["Se", 0.6449, 0.9781, 0.113], ["Si", 0.6766, 0.0503, 0.7664], ["O", 0.8484, 0.019, 0.2231], ["O", 0.0457, 0.3298, 0.4367], ["O", 0.9578, 0.0784, 0.372], ["O", 0.0637, 0.9207, 0.371], ["Si", 0.4279, 0.9447, 0.7049], ["Si", 0.8423, 0.2893, 0.7003], ["O", 0.6468, 0.284, 0.6158], ["O", 0.4146, 0.6968, 0.7975], ["O", 0.481, 0.4367, 0.6728], ["Si", 0.5747, 0.8372, 0.4447], ["O", 0.3345, 0.7217, 0.2895], ["Si", 0.0273, 0.4097, 0.294], ["O", 0.4387, 0.0982, 0.7971], ["O", 0.9376, 0.4036, 0.3387], ["Si", 0.4468, 0.2311, 0.7788], ["O", 0.5325, 0.5955, 0.8492], ["O", 0.4217, 0.815, 0.6777], ["O", 0.301, 0.3635, 0.6024], ["O", 0.7027, 0.1469, 0.2257], ["Si", 0.895, 0.2946, 0.4544], ["O", 0.2083, 0.5973, 0.4159], ["Si", 0.432, 0.3614, 0.6215], ["Zn", 0.8985, 0.2384, 0.8725], ["O", 0.1702, 0.7755, 0.2357], ["O", 0.2136, 0.8255, 0.4019], ["O", 0.9848, 0.6943, 0.6981], ["O", 0.1643, 0.8617, 0.8133], ["O", 0.0617, 0.5749, 0.5529], ["O", 0.797, 0.2744, 0.411], ["O", 0.6839, 0.7691, 0.2676], ["O", 0.9807, 0.3584, 0.7308], ["O", 0.1754, 0.2122, 0.6739], ["O", 0.99, 0.7185, 0.8821], ["O", 0.8858, 0.9767, 0.4945], ["Si", 0.0612, 0.8606, 0.8552], ["O", 0.5158, 0.9498, 0.7505], ["Zn", 0.1729, 0.5703, 0.6188], ["Zn", 0.3414, 0.979, 0.8454], ["Si", 0.8857, 0.1934, 0.5997], ["O", 0.4325, 0.5575, 0.2678], ["O", 0.5399, 0.4889, 0.3849], ["O", 0.0182, 0.2171, 0.8332], ["O", 0.9419, 0.5366, 0.7826], ["Si", 0.5897, 0.6087, 0.2617], ["O", 0.6491, 0.563, 0.2176], ["O", 0.9016, 0.323, 0.5709], ["Zn", 0.9528, 0.5681, 0.847], ["Si", 0.7821, 0.3156, 0.3578], ["O", 0.723, 0.3713, 0.2449], ["Si", 0.1418, 0.7311, 0.6936], ["O", 0.3139, 0.684, 0.5698], ["O", 0.467, 0.3326, 0.823], ["Zn", 0.9183, 0.0042, 0.7945], ["O", 0.6727, 0.0906, 0.8216], ["Si", 0.0431, 0.6728, 0.2688], ["O", 0.4379, 0.8394, 0.43], ["O", 0.4152, 0.6133, 0.3544], ["O", 0.7656, 0.9807, 0.7625], ["Si", 0.835, 0.5647, 0.6858], ["Zn", 0.4014, 0.7161, 0.7356], ["Si", 0.191, 0.4651, 0.4444], ["Si", 0.2748, 0.7539, 0.4336], ["O", 0.0536, 0.0304, 0.743], ["O", 0.2579, 0.8852, 0.7151], ["O", 0.2111, 0.5077, 0.4996], ["O", 0.3383, 0.6956, 0.1993], ["Si", 0.5777, 0.4129, 0.3453], ["O", 0.4871, 0.9941, 0.8892], ["O", 0.7847, 0.0574, 0.5694], ["Si", 0.4772, 0.7048, 0.8482], ["Si", 0.3192, 0.1376, 0.3075], ["Si", 0.4514, 0.5564, 0.4017], ["O", 0.9533, 0.2654, 0.2664], ["O", 0.4894, 0.0861, 0.6787], ["Zn", 0.7102, 0.0435, 0.3609], ["Si", 0.1455, 0.3435, 0.8086], ["Si", 0.21, 0.633, 0.5266], ["O", 0.4245, 0.9444, 0.2329], ["O", 0.8271, 0.4202, 0.6898], ["O", 0.7209, 0.575, 0.7167], ["O", 0.9174, 0.424, 0.4841], ["O", 0.0306, 0.2003, 0.6008], ["Si", 0.1654, 0.8671, 0.3552], ["Si", 0.0358, 0.025, 0.34], ["O", 0.2902, 0.4033, 0.8349], ["O", 0.5999, 0.853, 0.8639], ["O", 0.1679, 0.3012, 0.7567], ["O", 0.1811, 0.1421, 0.3192], ["Zn", 0.9027, 0.0074, 0.4313], ["O", 0.1975, 0.9768, 0.8879], ["O", 0.143, 0.4235, 0.6517], ["Si", 0.8157, 0.1284, 0.252], ["O", 0.0394, 0.5303, 0.2608], ["O", 0.3116, 0.4411, 0.4255], ["Si", 0.4455, 0.4621, 0.8171], ["Si", 0.3183, 0.7857, 0.2396], ["O", 0.0819, 0.736, 0.3212], ["O", 0.7249, 0.1837, 0.7345], ["O", 0.7579, 0.0134, 0.2965], ["Si", 0.6354, 0.0076, 0.8707], ["Si", 0.5621, 0.4625, 0.722], ["O", 0.6262, 0.9002, 0.4972], ["O", 0.7548, 0.0973, 0.9061], ["Si", 0.1702, 0.1815, 0.7288], ["O", 0.3614, 0.6681, 0.8889], ["O", 0.8168, 0.1583, 0.4843], ["Si", 0.1606, 0.3024, 0.6324], ["O", 0.343, 0.1402, 0.2515], ["O", 0.5351, 0.6784, 0.4385], ["Zn", 0.3712, 0.8445, 0.6069], ["Zn", 0.171, 0.9603, 0.7595], ["O", 0.787, 0.4664, 0.5493], ["O", 0.7098, 0.4073, 0.36], ["O", 0.6921, 0.1778, 0.3306], ["Si", 0.3365, 0.5855, 0.305], ["O", 0.6406, 0.5242, 0.2989], ["O", 0.1846, 0.4552, 0.3066], ["O", 0.4624, 0.0243, 0.5902], ["Si", 0.7796, 0.0191, 0.5135], ["O", 0.893, 0.6453, 0.2539], ["Si", 0.046, 0.4981, 0.7609], ["O", 0.1781, 0.7317, 0.6394], ["O", 0.5592, 0.3263, 0.7403], ["O", 0.3952, 0.205, 0.6251], ["Si", 0.499, 0.1463, 0.625], ["O", 0.3033, 0.1756, 0.7486], ["O", 0.9412, 0.9318, 0.2955], ["O", 0.1628, 0.625, 0.7274], ["O", 0.4481, 0.272, 0.3307], ["O", 0.1269, 0.4752, 0.8038], ["O", 0.9243, 0.4143, 0.8853], ["O", 0.4835, 0.5049, 0.7609], ["O", 0.5595, 0.442, 0.5858], ["O", 0.8408, 0.206, 0.6532], ["O", 0.2328, 0.7483, 0.4886], ["O", 0.295, 0.9941, 0.3296], ["O", 0.695, 0.9265, 0.4077], ["Si", 0.7419, 0.5132, 0.2479], ["O", 0.9686, 0.9191, 0.8394], ["O", 0.7939, 0.5619, 0.6309], ["Si", 0.6966, 0.4374, 0.5962], ["Si", 0.8115, 0.9202, 0.2697], ["Si", 0.9133, 0.445, 0.54], ["H", 0.2595, 0.6134, 0.1892], ["H", 0.704, 0.2357, 0.2328], ["H", 0.5228, 0.9938, 0.2318], ["H", 0.3712, 0.0778, 0.2403], ["H", 0.8856, 0.414, 0.9155], ["H", 0.2769, 0.5891, 0.8809], ["H", 0.1881, 0.9872, 0.9213], ["H", 0.4953, 0.0481, 0.9166]]}, "structure_after_r2scan": {"lattice_angstrom": [[11.424, 0.0, 0.0], [-5.712, 9.894, 0.0], [0.0, 0.0, 28.386]], "sites_fractional": [["W", 0.124, 0.6368, 0.0539], ["Se", 0.7908, 0.3015, 0.9956], ["Se", 0.7911, 0.3024, 0.1131], ["W", 0.2913, 0.9699, 0.054], ["Se", 0.9573, 0.6357, 0.9951], ["Se", 0.9572, 0.6351, 0.1133], ["W", 0.1245, 0.1379, 0.0546], ["Se", 0.7916, 0.8033, 0.9951], ["Se", 0.7907, 0.8021, 0.1133], ["W", 0.2926, 0.4696, 0.0539], ["Se", 0.9578, 0.1361, 0.9953], ["Se", 0.9578, 0.1368, 0.1134], ["W", 0.4567, 0.8013, 0.0545], ["Se", 0.1249, 0.4697, 0.9953], ["Se", 0.1256, 0.4703, 0.1127], ["W", 0.4576, 0.3025, 0.0537], ["Se", 0.1226, 0.9696, 0.9968], ["Se", 0.1242, 0.9695, 0.113], ["W", 0.6253, 0.6361, 0.0538], ["Se", 0.2908, 0.3027, 0.995], ["Se", 0.2925, 0.3036, 0.1131], ["W", 0.7917, 0.9694, 0.0545], ["Se", 0.4586, 0.6364, 0.995], ["Se", 0.4598, 0.6353, 0.1127], ["W", 0.6243, 0.1351, 0.0544], ["Se", 0.291, 0.8027, 0.9949], ["Se", 0.2903, 0.8048, 0.1122], ["W", 0.7915, 0.469, 0.054], ["Se", 0.4582, 0.1355, 0.9951], ["Se", 0.4578, 0.1364, 0.1129], ["W", 0.9562, 0.8011, 0.0544], ["Se", 0.6251, 0.4695, 0.9948], ["Se", 0.6241, 0.4682, 0.1123], ["W", 0.9578, 0.3024, 0.0542], ["Se", 0.6233, 0.9669, 0.9963], ["Se", 0.6237, 0.9682, 0.1135], ["Si", 0.6797, 0.0548, 0.7658], ["O", 0.8582, 0.0217, 0.224], ["O", 0.0542, 0.3325, 0.438], ["O", 0.9666, 0.0818, 0.3732], ["O", 0.071, 0.9227, 0.3721], ["Si", 0.428, 0.9492, 0.7049], ["Si", 0.8453, 0.2933, 0.7002], ["O", 0.6496, 0.2876, 0.6158], ["O", 0.4173, 0.6909, 0.7935], ["O", 0.4854, 0.4363, 0.6711], ["Si", 0.5818, 0.8403, 0.4449], ["O", 0.3449, 0.7264, 0.2905], ["Si", 0.0368, 0.4132, 0.2943], ["O", 0.44, 0.0969, 0.7956], ["O", 0.9465, 0.4057, 0.3392], ["Si", 0.45, 0.2316, 0.778], ["O", 0.531, 0.5934, 0.8478], ["O", 0.4262, 0.8222, 0.6765], ["O", 0.3049, 0.3681, 0.601], ["O", 0.7134, 0.151, 0.2257], ["Si", 0.9031, 0.2976, 0.455], ["O", 0.2155, 0.5996, 0.4174], ["Si", 0.4354, 0.3635, 0.6195], ["Zn", 0.8974, 0.2372, 0.8707], ["O", 0.1791, 0.7812, 0.2379], ["O", 0.2199, 0.8281, 0.404], ["O", 0.9862, 0.6994, 0.6974], ["O", 0.1708, 0.8637, 0.8142], ["O", 0.0677, 0.577, 0.5537], ["O", 0.8062, 0.2771, 0.4115], ["O", 0.6934, 0.7721, 0.2693], ["O", 0.9818, 0.3606, 0.7313], ["O", 0.1827, 0.2134, 0.6722], ["O", 0.9909, 0.7214, 0.8819], ["O", 0.8911, 0.9783, 0.495], ["Si", 0.0653, 0.8633, 0.8552], ["O", 0.5192, 0.9527, 0.7495], ["Zn", 0.1789, 0.5742, 0.6215], ["Zn", 0.3472, 0.9881, 0.8472], ["Si", 0.8896, 0.196, 0.6], ["O", 0.4419, 0.5605, 0.2688], ["O", 0.5486, 0.4922, 0.3857], ["O", 0.0155, 0.2153, 0.8295], ["O", 0.9428, 0.5391, 0.783], ["Si", 0.5989, 0.6119, 0.2622], ["O", 0.6601, 0.5674, 0.2186], ["O", 0.9053, 0.3254, 0.5712], ["Zn", 0.9495, 0.5684, 0.8476], ["Si", 0.7911, 0.3191, 0.3582], ["O", 0.7334, 0.3752, 0.2467], ["Si", 0.1429, 0.7343, 0.6939], ["O", 0.3191, 0.6849, 0.572], ["O", 0.4725, 0.334, 0.8221], ["Zn", 0.9232, 0.0124, 0.7938], ["O", 0.6755, 0.0932, 0.821], ["Si", 0.0522, 0.6765, 0.2703], ["O", 0.4447, 0.8416, 0.4303], ["O", 0.4232, 0.6166, 0.3553], ["O", 0.7696, 0.986, 0.7611], ["Si", 0.8373, 0.5686, 0.6854], ["Zn", 0.4241, 0.7292, 0.7328], ["Si", 0.1996, 0.4677, 0.4458], ["Si", 0.2818, 0.7562, 0.4351], ["O", 0.0564, 0.0324, 0.7412], ["O", 0.2593, 0.8877, 0.7155], ["O", 0.2191, 0.51, 0.5012], ["O", 0.3416, 0.6942, 0.201], ["Si", 0.5868, 0.4161, 0.3462], ["O", 0.4953, 0.0026, 0.8877], ["O", 0.7889, 0.06, 0.5697], ["Si", 0.477, 0.7033, 0.8451], ["Si", 0.3284, 0.1398, 0.3091], ["Si", 0.4595, 0.5592, 0.4023], ["O", 0.9634, 0.2686, 0.2669], ["O", 0.4879, 0.0899, 0.6782], ["Zn", 0.7142, 0.0454, 0.3605], ["Si", 0.1454, 0.3429, 0.8061], ["Si", 0.217, 0.6346, 0.5282], ["O", 0.4336, 0.9473, 0.2341], ["O", 0.8325, 0.4252, 0.6887], ["O", 0.7221, 0.5764, 0.7164], ["O", 0.9246, 0.427, 0.4846], ["O", 0.0347, 0.2031, 0.6003], ["Si", 0.1733, 0.8697, 0.3568], ["Si", 0.045, 0.0282, 0.3412], ["O", 0.2891, 0.397, 0.8324], ["O", 0.5994, 0.8518, 0.86], ["O", 0.1682, 0.3034, 0.7538], ["O", 0.1907, 0.1448, 0.3209], ["Zn", 0.9071, 0.0082, 0.4317], ["O", 0.1997, 0.981, 0.888], ["O", 0.1465, 0.4239, 0.652], ["Si", 0.8258, 0.132, 0.252], ["O", 0.0482, 0.5342, 0.2617], ["O", 0.3204, 0.4444, 0.4268], ["Si", 0.4454, 0.4599, 0.8156], ["Si", 0.3261, 0.7888, 0.2403], ["O", 0.091, 0.7377, 0.3232], ["O", 0.7256, 0.1878, 0.7338], ["O", 0.7665, 0.0174, 0.2971], ["Si", 0.639, 0.0067, 0.8697], ["Si", 0.5638, 0.4612, 0.7208], ["O", 0.6326, 0.9034, 0.4973], ["O", 0.7611, 0.0894, 0.9047], ["Si", 0.1741, 0.1834, 0.7274], ["O", 0.3576, 0.6699, 0.8837], ["O", 0.8247, 0.1612, 0.4847], ["Si", 0.1654, 0.3045, 0.6318], ["O", 0.3519, 0.142, 0.2532], ["O", 0.5441, 0.6823, 0.4389], ["Zn", 0.3749, 0.8479, 0.6072], ["Zn", 0.1678, 0.96, 0.7615], ["O", 0.7929, 0.4699, 0.5493], ["O", 0.7198, 0.4118, 0.3608], ["O", 0.6991, 0.1817, 0.3311], ["Si", 0.3457, 0.5895, 0.3054], ["O", 0.6481, 0.5263, 0.2998], ["O", 0.1939, 0.4589, 0.3072], ["O", 0.4687, 0.027, 0.5897], ["Si", 0.7858, 0.0217, 0.514], ["O", 0.9018, 0.6491, 0.2563], ["Si", 0.0475, 0.5013, 0.7612], ["O", 0.181, 0.7351, 0.6396], ["O", 0.5619, 0.3255, 0.739], ["O", 0.3971, 0.2066, 0.6218], ["Si", 0.5016, 0.1492, 0.6241], ["O", 0.3057, 0.1783, 0.7487], ["O", 0.95, 0.9362, 0.2968], ["O", 0.1601, 0.6258, 0.7267], ["O", 0.4571, 0.2745, 0.3324], ["O", 0.1291, 0.4763, 0.8034], ["O", 0.9154, 0.4093, 0.8834], ["O", 0.483, 0.5014, 0.7593], ["O", 0.5629, 0.4444, 0.5837], ["O", 0.845, 0.209, 0.6534], ["O", 0.2424, 0.7508, 0.4903], ["O", 0.3039, 0.9967, 0.3317], ["O", 0.7022, 0.9308, 0.408], ["Si", 0.7515, 0.5171, 0.249], ["O", 0.9769, 0.9236, 0.836], ["O", 0.7947, 0.5651, 0.6306], ["Si", 0.6999, 0.4408, 0.5956], ["Si", 0.8206, 0.9237, 0.2705], ["Si", 0.9194, 0.4485, 0.5404], ["H", 0.2615, 0.6218, 0.1868], ["H", 0.7139, 0.2392, 0.2329], ["H", 0.5315, 0.996, 0.2306], ["H", 0.3805, 0.0805, 0.2413], ["H", 0.8753, 0.4061, 0.9137], ["H", 0.2708, 0.5969, 0.8739], ["H", 0.1887, 0.9947, 0.921], ["H", 0.4814, 0.0026, 0.9215]]}, "definitions": "The barrier for holes is the channel's valence edge less the insulator's, and that for electrons is the insulator's conduction edge less the channel's. By our own rule, the glass's valence edge passes over one filled level for every 20 anions, which in oxides usually puts it 0.2 to 0.7 eV under the highest, and with nitrogen can put it further. Its conduction edge passes over up to as many empty levels that are spread over fewer than ten atoms.", "run_times": ["r²SCAN and HSE06 on the channel in our DFT code, 2 runs (3 to 12 atoms): 24 to 45 s each on 16 vCPUs (AMD EPYC, Intel Xeon).", "melt, quench and vibrations of the glass with PET-MAD, 6 runs (112 atoms): 1,899 to 2,480 s each on 4 vCPUs (AMD EPYC).", "r²SCAN relaxation of the glass in our DFT code, 6 runs (112 atoms): 128 to 332 s each on 16 vCPUs (AMD EPYC).", "levels of the glass in our DFT code, once with HSE06 and twice with dielectric-dependent PBE0, 6 runs (112 atoms): 210 to 525 s each on 16 vCPUs (AMD EPYC, Intel Xeon).", "melt and quench of the film with PET-MAD, 16 runs (152 atoms): 908 to 1,952 s each on 4 vCPUs (AMD EPYC, Intel Xeon).", "relaxation of the sheet on the film with PET-MAD and D3, 16 runs (188 atoms): 293 to 1,693 s each on 4 vCPUs (AMD EPYC, Intel Xeon).", "r²SCAN+rVV10 relaxation of the stack in our DFT code, 16 runs (188 atoms): 81 to 198 s each on 16 vCPUs (AMD EPYC, Intel Xeon)."]}